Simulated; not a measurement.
{"formula": "FeRu3", "space_group": "Pmmn", "property": "magnetic moments under pressure", "method": {"name": "r²SCAN, from cells of slightly less and more volume with the shape and atoms relaxed, at 0 K", "program": "dft", "known_error": "In our tests of r²SCAN on three strongly magnetic metals, the net moment's fall with pressure was within 12% of the measured one in two of them, but three times too small in YFe₂, and in 29 crystals whose d ln m/d ln V was 1 or more, another meta-GGA found no magnetic order in half, and typically differed by a factor of two in the rest."}, "notes": ["The remaining notes are on the crystal's structure and ground state.", "r²SCAN puts the magnetic metals Cr, Fe and Co too low in energy beside many of their compounds, so one that has been made can seem unstable, most of all where that element is among its competing phases.", "r²SCAN can give a metal moments that are too large, or that the real one lacks, and can choose the wrong order."], "structure": {"origin_choice": 2, "cell": {"a": 4.241, "b": 5.342, "c": 4.631}, "sites": [["Fe", "2a", 0.25, 0.25, 0.1616], ["Ru", "2b", 0.25, 0.75, 0.1585], ["Ru", "4e", 0.25, 0.5022, 0.6665]], "relaxed_in": "r²SCAN", "starting_structure": "a calculated one from the Alexandria database"}, "values": {"log_moment_slope_with_log_volume": 1.79, "hydrostatic_bulk_modulus_GPa": 268}, "ground_state": {"method": "r²SCAN", "program": "dft", "energy_above_hull_meV_per_atom": 85, "magnetic_order": "antiferromagnetic"}, "notes_on_the_results": {"notes": ["With 2% less and more volume (steps of 0.02 in ln V), and the shape and atoms relaxed, in the same magnetic order, the pressure changes by +5.60 and −5.10 GPa, which is a bulk modulus of 268 GPa. Each 1% of volume changes a by 0.33%, b by 0.35% and c by 0.32%.", "The integral of the spin density's size, which is 0.97 μB per atom, changes by −3.66% when squeezed and by +3.51% when stretched, so d ln m/d ln V is 1.79."]}, "run_times": {"this_property": ["r²SCAN relaxation in a fixed cell, 6 runs (16 atoms, 432 k-points, spin-polarised): from 41 s (3 steps) to 57 s (4 steps) on 16 vCPUs (Intel Xeon), summing to 5.1 min."]}}